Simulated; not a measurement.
{"formula": "C18H12N2NiO4", "space_group": "C2/m", "property": "refractive index and optical absorption", "method": {"name": "r²SCAN+rVV10 by independent particles, moved to HSE06's gap, without excitons, local fields, phonons or spin–orbit coupling", "program": "dft", "known_error": "We have no test on magnets, and in our tests on 54 other crystals with direct gaps over 1.2 eV, it missed the refractive index measured below the gap by 3% on average."}, "notes": ["In a magnet one shift for all transitions is crude, and those within an ion's own shell, which colour many such crystals, are missing.", "The onsets share the error of HSE06's gap. In our tests on 44 magnetic insulators of 3d metals, HSE06 missed the measured gap, mostly an edge of absorption, by 0.7 eV on average, and was usually too wide.", "The remaining notes are on the crystal's structure and ground state.", "Without a U, the gap in r²SCAN+rVV10 of a compound with moments on an open d shell can be several times too narrow.", "r²SCAN+rVV10 can choose the wrong magnetic order, or give one to a crystal that really has none."], "caution": "Some of these results are doubtful; see the notes after them.", "structure": {"cell": {"a": 15.401, "b": 10.169, "c": 11.12, "beta": 115.2}, "sites": [["N", "4i", 0.1209, 0, 0.3369], ["N", "4i", 0.1565, 0, 0.9926], ["H", "4i", 0.3649, 0, 0.5652], ["H", "4i", 0.4672, 0, 0.2612], ["H", "8j", 0.1334, 0.3765, 0.1736], ["H", "8j", 0.1213, 0.2018, 0.3454], ["H", "8j", 0.142, 0.2126, 0.5778], ["H", "8j", 0.1617, 0.202, 0.9862], ["H", "8j", 0.1598, 0.2126, 0.7649], ["Ni", "4i", 0.1324, 0, 0.1594], ["C", "4g", 0, 0.2166, 0], ["C", "4g", 0, 0.3634, 0], ["C", "4i", 0.1432, 0, 0.6006], ["C", "4i", 0.153, 0, 0.7386], ["C", "4i", 0.3048, 0, 0.3017], ["C", "4i", 0.4062, 0, 0.4032], ["C", "4i", 0.4244, 0, 0.5373], ["C", "4i", 0.4817, 0, 0.3657], ["C", "8j", 0.0754, 0.4319, 0.0985], ["C", "8j", 0.1261, 0.1129, 0.4016], ["C", "8j", 0.1371, 0.1174, 0.5317], ["C", "8j", 0.1591, 0.1125, 0.9318], ["C", "8j", 0.1573, 0.1173, 0.8067], ["O", "8j", 0.0522, 0.1613, 0.1081], ["O", "8j", 0.2378, 0.3916, 0.7382]], "relaxed_in": "r²SCAN+rVV10", "starting_structure": "a measured one from the Crystallography Open Database"}, "values": {"refractive_index_at_long_wavelengths": 1.75, "electronic_permittivity": 3.06, "refractive_index_at_589_nm": 1.8, "refractive_index_at_589_nm_by_polarisation": {"at 12° from a": 1.62, "along b": 1.83, "at 13° from c": 1.93}, "birefringence_at_long_wavelengths": 0.267, "birefringence_at_589_nm": 0.308, "abbe_number": 20, "onset_of_direct_absorption_at_1_per_μm_eV": 3.42, "onset_above_band_gap_eV": 0.07, "onset_of_direct_absorption_at_10_per_μm_eV": 3.98, "direct_absorption_at_589_nm_per_μm": 0, "efficiency_of_an_ideal_solar_cell_0.5_μm_thick_by_direct_absorption_percent": 0.9}, "ground_state": {"method": "r²SCAN+rVV10", "program": "dft", "energy_above_hull_meV_per_atom": 198, "magnetic_order": "antiferromagnetic"}, "notes_on_the_results": {"notes": ["Every transition is moved up by 1.50 eV, which makes the least direct gap 3.35 eV, as in HSE06. That is also its band gap.", "The transition across r²SCAN+rVV10's least direct gap is forbidden or nearly so: its Kane energy 2|p|²/m is under 0.01 eV. The first transition at that point whose mean Kane energy is 1 eV or more lies 1.91 eV higher.", "Some polarisation reaches 1 per μm at 3.39 eV, but from 3.61 to 3.81 eV none does, and only at 4.00 eV do they all. The first polarisation lies at 29° from c and the last perpendicular to the bc plane, 59° apart. In between, the strongest absorption falls back to 0.05 per μm, at 3.66 eV.", "Up to 10 eV, the mean ε₂, smoothed by 0.1 eV, has 5 peaks, of which the lowest in energy and the most prominent are 1.4 at 4.1 eV, 4.0 at 5.7 eV, 3.7 at 7.3 eV and 1.7 at 8.6 eV.", "A weaker band lies below the main absorption, and the onset at 1 per μm may be either's.", "The remaining notes are on the crystal's structure and ground state.", "Its volume ends 5% smaller and its cell's a ends 7% shorter than in the measured structure from which it began."]}, "run_times": {"this_property": ["HSE06 single point (148 atoms, 4 k-points, spin-polarised): 2.2 min on 32 vCPUs (AMD EPYC).", "r²SCAN+rVV10 single point with independent-particle optics (148 atoms, 24 k-points, 662 bands, k·p interpolation between the k-points, spin-polarised): 8.7 min on 16 vCPUs (AMD EPYC).", "r²SCAN+rVV10 single point with independent-particle optics (148 atoms, 24 k-points, 1 k-point for the optics, 213 empty bands, spin-polarised): 12 min on 16 vCPUs (AMD EPYC).", "Together these used 6.6 vCPU-hours."]}}